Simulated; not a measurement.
{"formula": "Cu3GaF8", "space_group": "P2_1", "property": "orbital make-up of the electronic states", "method": {"name": "r²SCAN+U (U = 3 eV on Cu), with Löwdin's projections of the states", "program": "our DFT code", "known_error": "In our tests on eleven compounds of Cr to Ni, VASP's U, which acts on other orbitals than our DFT code's, gave the d states 1 to 9 points more of the valence edge, in one made the lowest empty state another band's, and moved the d states' centre up by up to 0.4 eV and the anion's p down by up to 0.6 in the five where those were compared, while another choice of orbitals often changes a share by 10 to 60% of itself."}, "notes": ["Our DFT code projects the states on free atoms' orbitals, made orthogonal by Löwdin's method, and our own script averages over energy, so counts and shares are approximate.", "A shell's centre is the mean energy of the middle 80% of its filled states, over all its element's atoms, and its marks are the means around their 10% and 90% points. Its count includes its share of the bonds, so a formally empty shell has one too.", "What a shell has below the lowest energy that is counted, as in the 2s bands of N, O and F, is left out, so its count can be short.", "Energies are from the valence-band top, and states are counted down to −12 eV, or −17 for Ga 4s. A shell may have gaps between its marks, so its centre is a mean and needn't be a level. Weight in a distant band can pull a mark far out, and the centre too.", "The U lowers the filled states of the shell that it acts on and raises the empty ones, so these figures depend on its size.", "The shares of the highest filled and the lowest empty state are means over any states that are degenerate with them. Those within 0.3 eV can differ, since a flatter band nearby can outweigh that state.", "The rest of the states lies in shells that aren't named, such as most elements' outer s, or in no orbital, as between the atoms. Most metals' empty p shells aren't projected on, so their neighbours' counts and shares take in part of that weight.", "The remaining notes are on the crystal's structure and ground state.", "In our tests on five chlorides and bromides, the gap in r²SCAN with a U was up to 1.5 eV too narrow. We have tested no fluoride, whose gap may be several eV too narrow.", "r²SCAN+U can choose the wrong magnetic order, or give one to a crystal that really has none.", "With a U, an order of the d orbitals can distort a crystal far more than it really does."], "caution": "The crystal's structure or ground state is in some doubt; see the notes after the results.", "structure": {"cell": {"a": 4.651, "b": 10.126, "c": 6.109, "beta": 92.67}, "sites": [["Cu", "2a", 0.2075, 0, 0.2683], ["Cu", "2a", 0.2649, 0.2812, 0.4872], ["Cu", "2a", 0.2842, 0.5491, 0.2453], ["Ga", "2a", 0.27, 0.281, 0.9889], ["F", "2a", 0.0086, 0.2192, 0.7695], ["F", "2a", 0.0624, 0.2052, 0.2201], ["F", "2a", 0.0638, 0.446, 0.9978], ["F", "2a", 0.0775, 0.45, 0.4599], ["F", "2a", 0.4512, 0.113, 0.5107], ["F", "2a", 0.4826, 0.3508, 0.7513], ["F", "2a", 0.4849, 0.123, 0.9775], ["F", "2a", 0.4886, 0.8544, 0.7924]], "relaxed_in": "r²SCAN+U (U = 3 eV on Cu)", "starting_structure": "a calculated one from the Alexandria database"}, "values": {"filled_shells": {"Cu 3d": {"electrons_per_atom": 9.4, "centre_eV": -3.56, "lower_mark_eV": -6.8, "upper_mark_eV": -1.1}, "Ga 4s": {"electrons_per_atom": 0.4, "centre_eV": -8.92, "lower_mark_eV": -9.1, "upper_mark_eV": -7.1}, "Ga 4p": {"electrons_per_atom": 0.5, "centre_eV": -7.02, "lower_mark_eV": -7.8, "upper_mark_eV": -4.7}, "F 2p": {"electrons_per_atom": 5.6, "centre_eV": -5.7, "lower_mark_eV": -7.7, "upper_mark_eV": -3.8}}, "shares_within_0.3_eV_of_the_valence_band_top_percent": {"Cu 3d": 89, "F 2p": 8, "the rest": 3}, "shares_within_0.3_eV_of_the_conduction_band_bottom_percent": {"Cu 3d": 82, "F 2p": 15, "the rest": 3}, "shares_of_the_highest_filled_state_percent": {"Cu 3d": 89, "F 2p": 9, "the rest": 2}, "shares_of_the_lowest_empty_state_percent": {"Cu 3d": 83, "F 2p": 12, "the rest": 4}, "other_spins_edge_below_the_valence_band_top_eV": 0.97, "other_spins_edge_above_the_conduction_band_bottom_eV": 1.72, "top_and_bottom_have_opposite_spins": false}, "ground_state": {"method": "r²SCAN+U", "program": "our DFT code", "energy_above_hull_meV_per_atom": 67, "magnetic_order": "ferromagnetic", "kind_of_order_is_decided_in_this_method": false}, "notes_on_the_results": {"notes": ["The remaining notes are on the crystal's structure and ground state.", "The crystal's relaxation began in space group C222 with 12 atoms in the primitive cell, and didn't keep that symmetry.", "The lowest calculated mixture of competing phases rests on the fitted energy of Cu, with which that metal's compounds are usually off by 0.1 eV for each of its atoms, and seldom by over 0.3. Alloys and other metal-rich compounds of Cu are left out in r²SCAN+U, and one of them might lower the mixture.", "The magnetic order is undecided, since an order that lay near or below parallel spins in rougher runs has no final run on this structure.", "The electrons with a U may settle in several states, and this is the lowest that a search found in this cell."]}, "run_times": {"this_property": ["Our DFT code, r²SCAN+U single point with density of states (48 atoms, 48 k-points, 384-point k-mesh for the density of states, spin-polarised): 18 min on 16 vCPUs (AMD EPYC)."]}}